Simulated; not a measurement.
{"formula": "ScHfAl2", "space_group": "P4/mmm", "property": "relaxed structure and formation energy", "method": {"name": "r²SCAN", "program": "dft", "known_error": "On alloys and other crystals with few anions or none in our tests, it missed measured formation enthalpies by 0.05 eV per atom and volumes by 1.5% on average. Its competing phases and elements may have used any of our builds. Put on one zero, their energies agreed within 0.13 meV per atom in nine of ten, but about one magnetic run in fifty ended in another state."}, "notes": ["A learned potential took the relaxation's first steps, and DFT finished it. No distortion of lower symmetry was looked for, except any that an order of spins or orbitals brings, so the crystal may be unstable against one.", "The values with spin–orbit coupling rest on a further run, with no atom moved and the spins started along c. All the others leave it out.", "The hull is built from a list of measured and predicted phases of these elements, in the same method. Most of those were relaxed by a learned potential and then loosely by DFT, which in a few left the potential's cell as it was.", "In our tests the cohesive energies of 22 transition metals missed by 0.4 eV per atom on average, and a compound carries its elements' errors in proportion.", "The states at the Fermi level are averaged over about 0.1 eV.", "The formation energy is relative to hcp Sc (ferromagnetic in r²SCAN, unlike the real metal; the moments lower that metal by about 40 meV per Sc atom), hcp Hf and fcc Al.", "Our list of phases has no other structure of this formula, so none was compared."], "caution": "Some of these results are doubtful; see the notes after them.", "structure": {"cell": {"a": 4.259, "c": 4.184}, "sites": [["Sc", "1a", 0, 0, 0], ["Hf", "1c", 0.5, 0.5, 0], ["Al", "2e", 0, 0.5, 0.5]], "relaxed_in": "r²SCAN", "before_relaxation": {"source": "a calculated one from the Alexandria database", "space_group": "P4/mmm", "cell": {"a": 4.324, "c": 4.067}, "sites": [["Sc", "1a", 0, 0, 0], ["Hf", "1c", 0.5, 0.5, 0], ["Al", "2e", 0, 0.5, 0.5]]}}, "values": {"formation_energy_eV_per_atom": -0.39, "energy_above_hull_meV_per_atom": 86, "cohesive_energy_eV_per_atom": 4.78, "band_gap_eV": 0.0, "states_at_fermi_level_per_eV_per_atom": 0.51, "unenhanced_sommerfeld_coefficient_mJ_per_K2_per_mol_of_atoms": 1.21, "density_g_per_cm3": 6.07, "volume_Å3_per_atom": 18.97, "magnetic_order": "antiferromagnetic", "kind_of_order_is_decided_in_this_method": true, "net_moment_μB_per_formula_unit": 0.0, "formation_energy_with_spin_orbit_eV_per_atom": -0.389, "band_gap_with_spin_orbit_eV": 0.0, "states_at_fermi_level_with_spin_orbit_per_eV_per_atom": 0.52, "dimensions_of_bonding": 3, "is_polar": false, "nearest_neighbours_Å": {"Hf–Al": 2.99, "Sc–Al": 2.99}, "neighbours": {"Sc": "8 Al at 2.99 Å and 4 Hf at 3.01 Å [cuboctahedron]", "Hf": "8 Al at 2.99 Å and 4 Sc at 3.01 Å [cuboctahedron]", "Al": "4 Sc at 2.99 Å, 4 Hf at 2.99 Å and 4 Al at 3.01 Å [cuboctahedron]"}, "lowest_mixture_of_other_formulas": [{"formula": "ScAl", "space_group": "Pbam", "share_of_atoms": 0.5, "formation_energy_eV_per_atom": -0.479, "structure_is_from": "OQMD"}, {"formula": "Hf6Al7", "space_group": "R-3m", "share_of_atoms": 0.325, "formation_energy_eV_per_atom": -0.489, "structure_is_from": "Alexandria"}, {"formula": "Hf4Al3", "space_group": "P6/mmm", "share_of_atoms": 0.175, "formation_energy_eV_per_atom": -0.446, "structure_is_from": "the Materials Project"}], "energy_above_that_mixture_meV_per_atom": 86}, "notes_on_the_results": {"notes": ["DFT often gives a metal weak moments that the real one lacks, so this one's may not be real."]}, "run_times": {"relaxation_and_ground_state": ["The learned potential PET-MAD, first guess at the structure, which DFT may not use (4 atoms): 11 s on 4 vCPUs (Intel Xeon).", "r²SCAN single point, 20 runs: from 3 s (4 atoms, 384 k-points, light settings) to 16 s (16 atoms, 96 k-points, spin-polarised, light settings) on 4 vCPUs (AMD EPYC), summing to 2.3 min.", "r²SCAN single point, 2 runs (8 atoms, spin-polarised): 17 s (1,440 k-points) and 1.8 min (1,408 k-points) on 16 vCPUs (Intel Xeon).", "r²SCAN relaxation, 3 runs (4 atoms, 490 k-points): from 5 s (6 steps) to 12 s (spin-polarised, 4 steps) on 4 vCPUs (AMD EPYC), summing to 26 s.", "r²SCAN relaxation, 6 runs: from 7 s (4 atoms, 2,816 k-points, 4 steps) to 74 s (8 atoms, 1,408 k-points, spin-polarised, 4 steps) on 16 vCPUs (Intel Xeon), summing to 2.6 min.", "r²SCAN single point (4 atoms, 384 k-points, spin-polarised, light settings): 11 s on 4 vCPUs (AMD EPYC).", "r²SCAN single point with band energies (8 atoms, 1,440 k-points, bands at 158 k-points, spin-polarised): 19 s on 16 vCPUs (Intel Xeon).", "r²SCAN single point with density of states (8 atoms, 128 k-points, 1,024-point k-mesh for the density of states, spin-polarised): 13 s on 16 vCPUs (Intel Xeon).", "r²SCAN+SOC single point with density of states (8 atoms, 128 k-points, 1,024-point k-mesh for the density of states): 80 s on 16 vCPUs (Intel Xeon).", "Together these used 2.0 vCPU-hours."]}}